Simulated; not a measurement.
{"material": "amorphous Be₀.₆La₀.₄O₁.₀₃N₀.₁₁ on GaN", "family": "amorphous insulators on GaN and silicon carbide", "design": {"channel": "GaN", "host": "Be", "guest": "La", "share": 0.4, "nitrogen": 0.1}, "what": "one cell of amorphous Be₀.₆La₀.₄O₁.₀₃N₀.₁₁", "formula": "Be33La22N6O57", "method": "Quenched from the melt with the learned potential PET-MAD, which also gave the vibrations, and relaxed with its cell in r²SCAN (our DFT code). The gap with vibrations is from one snapshot, so its difference from the gap at rest is noisy. A gap is at Γ. It passes over one filled level for every 20 anions, and up to as many empty ones that are spread over fewer than ten atoms. The optical permittivity is from r²SCAN in VASP.", "check_against_measurements": {"summary": "Barriers for holes were compared with 18 photoemission values from three groups, mostly of simple oxides on GaN. A change of insulator within one group's values was 0.63 eV off, against 1.03 eV for predicting no change, but among the metal oxides alone it was hardly better than predicting no change. Barriers for electrons failed the same check (1.6 eV off, no better than no change), and oxynitrides, the interface's own dipole and the other properties are unchecked.", "properties": {"barrier for holes": {"bar": "missed, with an error in a change of 0.63 eV, where 0.5 was allowed and predicting no change gives 1.03", "least_change_taken_as_resolved": "0.65 eV"}}, "failed": {"barrier for electrons": "an error in a change of 1.63 eV, against a bar of 0.50 and 1.60 for predicting no change"}}, "known_limit": "Against 12 measured cases on GaN and SiC, ten of this method's conduction edges were within about 0.8 eV, as often high as low. MgO's was about 3 eV too low, and that of an oxide of Al and Ti 1.5 eV too high. So a change in the barrier for electrons between insulators was no better than predicting none.", "caveats": ["By our own rule, a cell is partly crystallised if its cations' strongest Bragg peak is over half a perfect crystal's. Glassy ones have 0.15 to 0.4 of it, and some lie between.", "The hybrid's gaps of these glasses can miss those of real films by about 2 eV either way. Silica's is 9.9 eV against a measured 8.9 (Afanas'ev and Stesmans, 2000), and MgO's barriers on GaN are 2.3 eV for holes and 0.1 for electrons, against a measured 1.2 and 2.8 (Supardan and colleagues, 2019)."], "quench_ps": 14.7, "partly_crystallised": false, "density_g_cm3": 4.8, "optical_permittivity_zz": 3.709, "gap_ev": {"r2scan": 3.477, "hse06": 4.393, "dielectric_dependent_pbe0": 5.287, "dielectric_dependent_pbe0_with_vibrations": 5.138}, "cations": {"Be": {"anions_around": 3.394, "median_bond_angstrom": 1.611}, "La": {"anions_around": 7.0, "median_bond_angstrom": 2.507}}, "largest_force_left_ev_angstrom": 0.057, "structure_from_learned_potential": {"lattice_angstrom": [[11.449, 0.0, 0.0], [0.0, 11.449, 0.0], [0.0, 0.0, 11.449]], "sites_fractional": [["La", 0.5695, 0.2482, 0.8563], ["Be", 0.0657, 0.6157, 0.2248], ["La", 0.0652, 0.6022, 0.6416], ["Be", 0.7229, 0.3856, 0.0029], ["La", 0.1856, 0.2853, 0.5576], ["O", 0.5806, 0.3723, 0.6312], ["O", 0.2074, 0.287, 0.1118], ["O", 0.28, 0.6607, 0.646], ["La", 0.5161, 0.9024, 0.4527], ["Be", 0.1261, 0.5036, 0.3859], ["O", 0.8611, 0.5748, 0.7562], ["Be", 0.3419, 0.284, 0.0778], ["O", 0.1025, 0.2373, 0.905], ["N", 0.6054, 0.7198, 0.4471], ["La", 0.3682, 0.422, 0.3283], ["Be", 0.3148, 0.5943, 0.5229], ["O", 0.8288, 0.8152, 0.2905], ["Be", 0.5181, 0.6126, 0.4262], ["O", 0.5005, 0.2951, 0.4564], ["Be", 0.7519, 0.9034, 0.2223], ["O", 0.4464, 0.8695, 0.2655], ["O", 0.2181, 0.49, 0.4901], ["O", 0.8613, 0.0559, 0.8974], ["La", 0.0585, 0.1521, 0.3065], ["O", 0.0812, 0.7304, 0.3067], ["O", 0.6103, 0.103, 0.9967], ["La", 0.211, 0.0719, 0.0044], ["O", 0.3634, 0.9219, 0.0123], ["La", 0.9979, 0.9843, 0.7654], ["N", 0.0272, 0.4196, 0.0634], ["O", 0.674, 0.8142, 0.684], ["La", 0.7937, 0.1339, 0.0812], ["Be", 0.7684, 0.6162, 0.0532], ["O", 0.5151, 0.5549, 0.3016], ["O", 0.8062, 0.4877, 0.0367], ["O", 0.9931, 0.2698, 0.468], ["O", 0.2486, 0.234, 0.37], ["O", 0.7016, 0.658, 0.1563], ["Be", 0.1658, 0.4197, 0.134], ["La", 0.5861, 0.6418, 0.8484], ["O", 0.1141, 0.9054, 0.0792], ["La", 0.3259, 0.0261, 0.7082], ["La", 0.2804, 0.4064, 0.8452], ["Be", 0.4512, 0.8722, 0.9091], ["Be", 0.9213, 0.5039, 0.107], ["La", 0.5109, 0.7118, 0.1647], ["Be", 0.0854, 0.2819, 0.0329], ["Be", 0.4711, 0.301, 0.5937], ["La", 0.8175, 0.1694, 0.5665], ["O", 0.8143, 0.6958, 0.9553], ["O", 0.8546, 0.0823, 0.3686], ["La", 0.24, 0.8662, 0.2497], ["O", 0.3661, 0.2422, 0.9512], ["Be", 0.1108, 0.5421, 0.9963], ["O", 0.9294, 0.2153, 0.7445], ["O", 0.34, 0.8924, 0.5665], ["Be", 0.9616, 0.3307, 0.1566], ["Be", 0.5679, 0.3339, 0.1325], ["O", 0.6771, 0.2868, 0.2018], ["O", 0.1075, 0.3704, 0.7224], ["O", 0.5889, 0.3987, 0.014], ["O", 0.4828, 0.9776, 0.818], ["Be", 0.7231, 0.0616, 0.3626], ["Be", 0.5223, 0.5066, 0.6429], ["O", 0.6424, 0.1073, 0.463], ["Be", 0.6603, 0.7179, 0.5795], ["Be", 0.0718, 0.2301, 0.7674], ["N", 0.4396, 0.5262, 0.7678], ["O", 0.1848, 0.9413, 0.8381], ["O", 0.2862, 0.7055, 0.4309], ["O", 0.4405, 0.2993, 0.1687], ["La", 0.6828, 0.9479, 0.8537], ["O", 0.4468, 0.5405, 0.5195], ["La", 0.9549, 0.8747, 0.4425], ["O", 0.1368, 0.1334, 0.6884], ["Be", 0.6177, 0.3589, 0.4987], ["Be", 0.9492, 0.3806, 0.4022], ["N", 0.1731, 0.509, 0.2511], ["La", 0.9339, 0.4042, 0.8576], ["La", 0.9387, 0.7975, 0.108], ["O", 0.2821, 0.0718, 0.201], ["O", 0.7066, 0.1395, 0.7448], ["Be", 0.1505, 0.7224, 0.4238], ["O", 0.3969, 0.7485, 0.8339], ["Be", 0.8666, 0.6905, 0.8338], ["Be", 0.3225, 0.1388, 0.3124], ["O", 0.9279, 0.5978, 0.1992], ["Be", 0.5305, 0.169, 0.419], ["N", 0.7766, 0.285, 0.9229], ["Be", 0.8185, 0.1772, 0.8295], ["O", 0.2445, 0.4962, 0.0335], ["O", 0.898, 0.8028, 0.7718], ["O", 0.8611, 0.9556, 0.6086], ["O", 0.7894, 0.9292, 0.0971], ["Be", 0.2312, 0.5938, 0.138], ["O", 0.648, 0.5911, 0.6512], ["O", 0.107, 0.5711, 0.862], ["Be", 0.7827, 0.606, 0.653], ["O", 0.1051, 0.9782, 0.3618], ["O", 0.314, 0.6992, 0.1313], ["O", 0.3759, 0.2458, 0.6653], ["O", 0.9966, 0.502, 0.4352], ["La", 0.4919, 0.0387, 0.1481], ["O", 0.6598, 0.9851, 0.2738], ["O", 0.1017, 0.6529, 0.0813], ["Be", 0.7573, 0.3282, 0.3001], ["O", 0.4414, 0.0957, 0.3565], ["O", 0.5664, 0.8094, 0.9671], ["Be", 0.3694, 0.6477, 0.7438], ["O", 0.7314, 0.3648, 0.4296], ["La", 0.772, 0.6226, 0.3454], ["O", 0.8939, 0.3498, 0.2721], ["Be", 0.8145, 0.8243, 0.6573], ["O", 0.8246, 0.7017, 0.5638], ["La", 0.223, 0.7675, 0.9455], ["Be", 0.2561, 0.7792, 0.5606], ["O", 0.9936, 0.2056, 0.1157], ["N", 0.1037, 0.7719, 0.5465]]}, "structure_after_r2scan": {"lattice_angstrom": [[11.485, 0.057, 0.115], [0.057, 11.478, 0.108], [0.115, 0.108, 11.417]], "sites_fractional": [["La", 0.5749, 0.2501, 0.8556], ["Be", 0.0658, 0.6131, 0.2271], ["La", 0.0646, 0.607, 0.6489], ["Be", 0.7235, 0.3835, 0.0106], ["La", 0.1784, 0.2902, 0.5561], ["O", 0.5806, 0.3719, 0.6278], ["O", 0.2074, 0.2867, 0.1105], ["O", 0.2809, 0.6627, 0.6487], ["La", 0.5124, 0.9035, 0.4498], ["Be", 0.1252, 0.503, 0.3874], ["O", 0.8561, 0.5739, 0.7591], ["Be", 0.3418, 0.2822, 0.0791], ["O", 0.1037, 0.238, 0.9057], ["N", 0.6032, 0.7226, 0.4505], ["La", 0.3684, 0.4276, 0.3291], ["Be", 0.315, 0.5977, 0.5255], ["O", 0.8251, 0.8166, 0.2894], ["Be", 0.517, 0.6157, 0.4285], ["O", 0.4992, 0.2961, 0.4553], ["Be", 0.7496, 0.9048, 0.219], ["O", 0.4473, 0.8701, 0.2632], ["O", 0.2184, 0.4963, 0.4902], ["O", 0.8654, 0.0553, 0.8958], ["La", 0.0599, 0.1497, 0.3071], ["O", 0.0818, 0.7239, 0.3127], ["O", 0.6133, 0.1017, 0.9956], ["La", 0.2066, 0.0707, 0.0048], ["O", 0.3618, 0.9192, 0.0126], ["La", 0.001, 0.9863, 0.7596], ["N", 0.0286, 0.419, 0.0637], ["O", 0.677, 0.81, 0.6888], ["La", 0.7952, 0.1301, 0.0815], ["Be", 0.7704, 0.6119, 0.0555], ["O", 0.5173, 0.5583, 0.3048], ["O", 0.8081, 0.4831, 0.0428], ["O", 0.988, 0.2629, 0.4686], ["O", 0.2464, 0.2332, 0.3715], ["O", 0.703, 0.6548, 0.1586], ["Be", 0.1665, 0.4183, 0.1333], ["La", 0.5847, 0.6334, 0.85], ["O", 0.1109, 0.9034, 0.08], ["La", 0.3289, 0.0281, 0.7092], ["La", 0.2832, 0.4001, 0.8428], ["Be", 0.4522, 0.8701, 0.9084], ["Be", 0.9217, 0.5003, 0.1133], ["La", 0.5124, 0.7131, 0.1614], ["Be", 0.088, 0.2825, 0.0332], ["Be", 0.4695, 0.3037, 0.5935], ["La", 0.8147, 0.1654, 0.5655], ["O", 0.8215, 0.692, 0.9596], ["O", 0.8544, 0.0773, 0.366], ["La", 0.2398, 0.8618, 0.2469], ["O", 0.3698, 0.2352, 0.9548], ["Be", 0.1092, 0.5435, 0.996], ["O", 0.9315, 0.2186, 0.7438], ["O", 0.3385, 0.8953, 0.5677], ["Be", 0.9618, 0.3268, 0.1549], ["Be", 0.5655, 0.3428, 0.1287], ["O", 0.6803, 0.2989, 0.1909], ["O", 0.1085, 0.374, 0.7255], ["O", 0.5895, 0.408, 0.0083], ["O", 0.485, 0.9763, 0.8176], ["Be", 0.7226, 0.0624, 0.3601], ["Be", 0.5239, 0.507, 0.6418], ["O", 0.6405, 0.1087, 0.4604], ["Be", 0.6598, 0.7194, 0.582], ["Be", 0.072, 0.2329, 0.769], ["N", 0.4411, 0.5249, 0.7684], ["O", 0.1846, 0.9422, 0.8374], ["O", 0.2884, 0.7111, 0.4323], ["O", 0.4394, 0.3068, 0.1671], ["La", 0.6864, 0.9443, 0.8572], ["O", 0.4461, 0.5416, 0.5217], ["La", 0.9514, 0.871, 0.4406], ["O", 0.1394, 0.137, 0.6908], ["Be", 0.6151, 0.3616, 0.4931], ["Be", 0.9476, 0.3761, 0.4016], ["N", 0.1736, 0.5049, 0.2509], ["La", 0.9334, 0.4041, 0.8616], ["La", 0.9361, 0.7937, 0.1083], ["O", 0.2798, 0.0728, 0.2016], ["O", 0.711, 0.1409, 0.7467], ["Be", 0.1526, 0.7223, 0.4276], ["O", 0.3977, 0.7467, 0.8344], ["Be", 0.8697, 0.6878, 0.8357], ["Be", 0.3215, 0.1404, 0.3112], ["O", 0.9285, 0.595, 0.2031], ["Be", 0.529, 0.1709, 0.4157], ["N", 0.7771, 0.2836, 0.9256], ["Be", 0.8224, 0.1771, 0.8294], ["O", 0.2426, 0.4963, 0.0291], ["O", 0.902, 0.8001, 0.7709], ["O", 0.8593, 0.9556, 0.6093], ["O", 0.7854, 0.9251, 0.0905], ["Be", 0.2309, 0.5907, 0.1359], ["O", 0.6485, 0.5889, 0.6489], ["O", 0.0991, 0.5805, 0.8632], ["Be", 0.7822, 0.6052, 0.6532], ["O", 0.1029, 0.973, 0.3586], ["O", 0.3167, 0.6927, 0.1312], ["O", 0.3721, 0.2527, 0.6672], ["O", 0.9978, 0.4928, 0.438], ["La", 0.487, 0.0396, 0.1424], ["O", 0.6611, 0.9944, 0.2659], ["O", 0.1036, 0.6516, 0.0849], ["Be", 0.7569, 0.3352, 0.2929], ["O", 0.4418, 0.0995, 0.3523], ["O", 0.5657, 0.8061, 0.9659], ["Be", 0.3704, 0.6482, 0.7447], ["O", 0.7272, 0.3747, 0.4208], ["La", 0.7676, 0.6194, 0.3491], ["O", 0.8952, 0.3481, 0.2708], ["Be", 0.816, 0.8231, 0.6597], ["O", 0.8249, 0.7024, 0.5636], ["La", 0.2231, 0.7666, 0.9453], ["Be", 0.2558, 0.7824, 0.5623], ["O", 0.9954, 0.203, 0.1147], ["N", 0.1042, 0.774, 0.5493]]}, "run_times": ["r²SCAN and HSE06 on the channel's crystal in our DFT code (4 atoms): 11 s on 16 vCPUs (Intel Xeon).", "melt, quench and vibrations of the glass with PET-MAD, 6 runs (118 atoms): 1,017 to 1,913 s each on 4 vCPUs (AMD EPYC, Intel Xeon).", "r²SCAN relaxation of the glass in our DFT code, 6 runs (118 atoms): 192 to 790 s each on 16 vCPUs (AMD EPYC, Intel Xeon).", "levels of the glass in our DFT code, once with HSE06 and twice with dielectric-dependent PBE0, 6 runs (118 atoms): 216 to 395 s each on 16 vCPUs (AMD EPYC, Intel Xeon).", "melt and quench of the insulator on the channel with PET-MAD, 10 runs (301 atoms): 750 to 2,170 s each on 16 vCPUs (AMD EPYC, Intel Xeon).", "r²SCAN relaxation of the stack in our DFT code, 10 runs (391 atoms): 477 to 1,384 s each on 16 vCPUs (AMD EPYC, Intel Xeon)."]}